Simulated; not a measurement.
{"formula": "BaPt2GeSi", "space_group": "P4/nmm", "property": "electric field gradients and quadrupole couplings", "method": {"name": "r²SCAN", "program": "dft", "known_error": "These runs use's own PAW data, which differ from the ground state's."}, "notes": ["The gradients are for atoms at rest. Vzz is the tensor's principal value of largest size. A coupling is the size of eQVzz/h, for the isotope's tabulated quadrupole moment Q (Stone, IAEA, INDC(NDS)-0833, 2021). A site's number counts its element's sites in the structure's order.", "Spin–orbit coupling is left out, which can move the gradients at and beside Pt. In our tests it moved some heavy elements' by next to nothing, and Bi's in Bi₂Se₃ by over half."], "caution": "Some of these results are doubtful; see the notes after them.", "structure": {"origin_choice": 2, "cell": {"a": 4.487, "c": 10.011}, "sites": [["Ba", "2c", 0.25, 0.25, 0.2534], ["Pt", "2a", 0.75, 0.25, 0], ["Pt", "2c", 0.25, 0.25, 0.6327], ["Ge", "2b", 0.75, 0.25, 0.5], ["Si", "2c", 0.25, 0.25, 0.8848]], "relaxed_in": "r²SCAN", "starting_structure": "a calculated one from the Open Quantum Materials Database"}, "values": {"sites": {"Ba": {"Vzz_1e21_V_per_m2": 4.11, "asymmetry": 0.0, "isotope": "137Ba", "quadrupole_coupling_size_MHz": 23.4, "highest_NQR_line_MHz": 11.7}, "Pt1": {"Vzz_1e21_V_per_m2": 19.2, "asymmetry": 0.0, "Vzz_axis": "along c"}, "Pt2": {"Vzz_1e21_V_per_m2": -8.94, "asymmetry": 0.0, "Vzz_axis": "along c (towards a neighbouring Si)"}, "Ge": {"Vzz_1e21_V_per_m2": -8.79, "asymmetry": 0.0, "isotope": "73Ge", "quadrupole_coupling_size_MHz": 41.7, "highest_NQR_line_MHz": 6.94}, "Si": {"Vzz_1e21_V_per_m2": -1.35, "asymmetry": 0.0}}}, "ground_state": {"method": "r²SCAN", "program": "dft", "energy_above_hull_meV_per_atom": 102, "magnetic_order": "none"}, "notes_on_the_results": {"notes": ["By Löwdin's projections in the DFT code, Pt1's d orbitals hold 9.02 electrons, and dxy + dx²−y² − (dxz + dyz)/2 − dz² is −0.09, with z along the axis of Vzz; Pt2's d orbitals hold 8.96 electrons, and dxy + dx²−y² − (dxz + dyz)/2 − dz² is −0.04, with z along the axis of Vzz. These counts move charge from anions to cations, so they compare only between sites with like neighbours, and to about 0.03 electron. A positive imbalance makes Vzz more positive, but uneven p orbitals, which aren't counted, often outweigh it.", "The gradient at Pt1 and Pt2 is what is left of large parts that cancel.", "At Ba, Ge and Si, a coarser mesh of k-points may change the gradient by up to a quarter, or by 0.04 × 10²¹ V/m² where it is small.", "We haven't compared a gradient at Pt1 and Pt2 with measurement, so the known error doesn't cover it."]}, "run_times": {"this_property": ["r²SCAN single point with electric field gradients (10 atoms, 1,960 k-points): 64 s on 4 vCPUs (Intel Xeon).", "r²SCAN single point with electric field gradients on a coarser k-mesh as a check (10 atoms, 968 k-points): 23 s on 4 vCPUs (Intel Xeon).", "r²SCAN single point (10 atoms, 432 k-points): 21 s on 4 vCPUs (AMD EPYC).", "Together these used 7.2 vCPU-minutes."]}}